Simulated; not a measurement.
{"material": "amorphous B₀.₈La₀.₂O₁.₅ on GaN", "family": "amorphous insulators on GaN and silicon carbide", "design": {"channel": "GaN", "host": "B", "guest": "La", "share": 0.2, "nitrogen": 0}, "what": "one periodic stack of amorphous B₀.₈La₀.₂O₁.₅ and GaN(0001), with two interfaces", "formula": "Ga120La10B40H18N120O84", "method": "Quenched from the melt with the learned potential PET-MAD, and partly relaxed in r²SCAN with the channel's inner planes held. The barriers use this stack's line-up, HSE06 edges for the channel, and dielectric-dependent PBE0 edges for the vibrating glass. The channel is two mirrored halves, whose backs are capped with hydrogen and face each other across a gap.", "check_against_measurements": {"summary": "Barriers for holes were compared with 18 photoemission values from three groups, mostly of simple oxides on GaN. A change of insulator within one group's values was 0.63 eV off, against 1.03 eV for predicting no change, but among the metal oxides alone it was hardly better than predicting no change. Barriers for electrons failed the same check (1.6 eV off, no better than no change), and oxynitrides, the interface's own dipole and the other properties are unchecked.", "properties": {"barrier for holes": {"bar": "missed, with an error in a change of 0.63 eV, where 0.5 was allowed and predicting no change gives 1.03", "least_change_taken_as_resolved": "0.65 eV"}}, "failed": {"barrier for electrons": "an error in a change of 1.63 eV, against a bar of 0.50 and 1.60 for predicting no change"}}, "known_limit": "Against 12 measured cases on GaN and SiC, ten of this method's conduction edges were within about 0.8 eV, as often high as low. MgO's was about 3 eV too low, and that of an oxide of Al and Ti 1.5 eV too high. So a change in the barrier for electrons between insulators was no better than predicting none.", "caveats": ["By our own rule, a cell is partly crystallised if its cations' strongest Bragg peak is over half a perfect crystal's. Glassy ones have 0.15 to 0.4 of it, and some lie between.", "The hybrid's gaps of these glasses can miss those of real films by about 2 eV either way. Silica's is 9.9 eV against a measured 8.9 (Afanas'ev and Stesmans, 2000), and MgO's barriers on GaN are 2.3 eV for holes and 0.1 for electrons, against a measured 1.2 and 2.8 (Supardan and colleagues, 2019)."], "quench_ps": 13.8, "partly_crystallised": false, "strongest_bragg_peak_of_the_cations": 0.182, "barriers_ev": {"electrons": 2.972, "holes": 1.96}, "r2scan_gap_at_one_k_point_ev": 2.334, "largest_force_left_ev_angstrom": 0.244, "structure_from_learned_potential": {"lattice_angstrom": [[9.567, 5.524, 0.0], [-9.567, 5.524, 0.0], [0.0, 0.0, 47.869]], "sites_fractional": [["Ga", 0.0033, 0.5032, 0.5869], ["Ga", 0.1646, 0.8279, 0.5838], ["Ga", 0.9915, 0.9864, 0.5863], ["Ga", 0.1662, 0.327, 0.587], ["Ga", 0.338, 0.6659, 0.5868], ["Ga", 0.3345, 0.1618, 0.5863], ["Ga", 0.4882, 0.4893, 0.5857], ["Ga", 0.6632, 0.832, 0.5863], ["Ga", 0.5017, 0.0043, 0.5847], ["Ga", 0.6624, 0.3322, 0.5859], ["Ga", 0.8283, 0.6611, 0.5831], ["Ga", 0.8285, 0.1616, 0.5852], ["N", 0.1715, 0.6632, 0.5722], ["N", 0.3316, 0.9951, 0.5721], ["N", 0.1618, 0.1559, 0.574], ["N", 0.3273, 0.4951, 0.5722], ["N", 0.4998, 0.8364, 0.5726], ["N", 0.4967, 0.3303, 0.5715], ["N", 0.657, 0.6604, 0.5731], ["N", 0.8306, 0.996, 0.5725], ["N", 0.6676, 0.1697, 0.5714], ["N", 0.8322, 0.495, 0.5728], ["N", 0.9968, 0.8267, 0.5709], ["N", 0.9991, 0.331, 0.575], ["Ga", 0.1678, 0.6659, 0.5318], ["Ga", 0.3334, 0.9997, 0.5316], ["Ga", 0.1662, 0.1649, 0.5327], ["Ga", 0.3325, 0.4995, 0.5319], ["Ga", 0.4997, 0.8337, 0.532], ["Ga", 0.4997, 0.3331, 0.5316], ["Ga", 0.6645, 0.6657, 0.532], ["Ga", 0.833, 0.9992, 0.5319], ["Ga", 0.6669, 0.1674, 0.5314], ["Ga", 0.8332, 0.4986, 0.5319], ["Ga", 0.9999, 0.8332, 0.531], ["Ga", 0.0004, 0.3334, 0.5328], ["N", 0.0, 0.5, 0.5185], ["N", 0.1667, 0.8333, 0.5185], ["N", 0.0, 0.0, 0.5185], ["N", 0.1667, 0.3333, 0.5185], ["N", 0.3333, 0.6667, 0.5185], ["N", 0.3333, 0.1667, 0.5185], ["N", 0.5, 0.5, 0.5185], ["N", 0.6667, 0.8333, 0.5185], ["N", 0.5, 0.0, 0.5185], ["N", 0.6667, 0.3333, 0.5185], ["N", 0.8333, 0.6667, 0.5185], ["N", 0.8333, 0.1667, 0.5185], ["Ga", 0.0, 0.5, 0.4776], ["Ga", 0.1667, 0.8333, 0.4776], ["Ga", 0.0, 0.0, 0.4776], ["Ga", 0.1667, 0.3333, 0.4776], ["Ga", 0.3333, 0.6667, 0.4776], ["Ga", 0.3333, 0.1667, 0.4776], ["Ga", 0.5, 0.5, 0.4776], ["Ga", 0.6667, 0.8333, 0.4776], ["Ga", 0.5, 0.0, 0.4776], ["Ga", 0.6667, 0.3333, 0.4776], ["Ga", 0.8333, 0.6667, 0.4776], ["Ga", 0.8333, 0.1667, 0.4776], ["N", 0.1667, 0.6667, 0.4642], ["N", 0.3333, 1.0, 0.4642], ["N", 0.1667, 0.1667, 0.4642], ["N", 0.3333, 0.5, 0.4642], ["N", 0.5, 0.8333, 0.4642], ["N", 0.5, 0.3333, 0.4642], ["N", 0.6667, 0.6667, 0.4642], ["N", 0.8333, 1.0, 0.4642], ["N", 0.6667, 0.1667, 0.4642], ["N", 0.8333, 0.5, 0.4642], ["N", 0.0, 0.8333, 0.4642], ["N", 1.0, 0.3333, 0.4642], ["Ga", 0.1667, 0.6667, 0.4234], ["Ga", 0.3333, 1.0, 0.4234], ["Ga", 0.1667, 0.1667, 0.4234], ["Ga", 0.3333, 0.5, 0.4234], ["Ga", 0.5, 0.8333, 0.4234], ["Ga", 0.5, 0.3333, 0.4234], ["Ga", 0.6667, 0.6667, 0.4234], ["Ga", 0.8333, 1.0, 0.4234], ["Ga", 0.6667, 0.1667, 0.4234], ["Ga", 0.8333, 0.5, 0.4234], ["Ga", 0.0, 0.8333, 0.4234], ["Ga", 1.0, 0.3333, 0.4234], ["N", 0.0, 0.5, 0.41], ["N", 0.1667, 0.8333, 0.41], ["N", 0.0, 0.0, 0.41], ["N", 0.1667, 0.3333, 0.41], ["N", 0.3333, 0.6667, 0.41], ["N", 0.3333, 0.1667, 0.41], ["N", 0.5, 0.5, 0.41], ["N", 0.6667, 0.8333, 0.41], ["N", 0.5, 0.0, 0.41], ["N", 0.6667, 0.3333, 0.41], ["N", 0.8333, 0.6667, 0.41], ["N", 0.8333, 0.1667, 0.41], ["Ga", 0.0, 0.5, 0.3691], ["Ga", 0.1667, 0.8333, 0.3691], ["Ga", 0.0, 0.0, 0.3691], ["Ga", 0.1667, 0.3333, 0.3691], ["Ga", 0.3333, 0.6667, 0.3691], ["Ga", 0.3333, 0.1667, 0.3691], ["Ga", 0.5, 0.5, 0.3691], ["Ga", 0.6667, 0.8333, 0.3691], ["Ga", 0.5, 0.0, 0.3691], ["Ga", 0.6667, 0.3333, 0.3691], ["Ga", 0.8333, 0.6667, 0.3691], ["Ga", 0.8333, 0.1667, 0.3691], ["N", 0.1667, 0.6667, 0.3557], ["N", 0.3333, 1.0, 0.3557], ["N", 0.1667, 0.1667, 0.3557], ["N", 0.3333, 0.5, 0.3557], ["N", 0.5, 0.8333, 0.3557], ["N", 0.5, 0.3333, 0.3557], ["N", 0.6667, 0.6667, 0.3557], ["N", 0.8333, 1.0, 0.3557], ["N", 0.6667, 0.1667, 0.3557], ["N", 0.8333, 0.5, 0.3557], ["N", 0.0, 0.8333, 0.3557], ["N", 1.0, 0.3333, 0.3557], ["H", 0.3333, 1.0, 0.3344], ["H", 0.1667, 0.1667, 0.3344], ["H", 0.3333, 0.5, 0.3344], ["H", 0.5, 0.8333, 0.3344], ["H", 0.6667, 0.6667, 0.3344], ["H", 0.6667, 0.1667, 0.3344], ["H", 0.8333, 0.5, 0.3344], ["H", 0.0, 0.8333, 0.3344], ["H", 1.0, 0.3333, 0.3344], ["Ga", 0.0031, 0.499, 0.0007], ["Ga", 0.1729, 0.8365, 0.9988], ["Ga", 0.0019, 0.995, 0.999], ["Ga", 0.1673, 0.3305, 0.0007], ["Ga", 0.3269, 0.6605, 0.9994], ["Ga", 0.3333, 0.1668, 0.9992], ["Ga", 0.4982, 0.4969, 0.9996], ["Ga", 0.6668, 0.8288, 0.0074], ["Ga", 0.5035, 0.0004, 0.0013], ["Ga", 0.6681, 0.334, 0.0023], ["Ga", 0.8349, 0.6636, 0.999], ["Ga", 0.828, 0.158, 0.999], ["N", 0.1675, 0.6688, 0.0141], ["N", 0.3389, 0.0035, 0.0129], ["N", 0.1649, 0.1623, 0.014], ["N", 0.332, 0.4998, 0.0139], ["N", 0.4975, 0.8283, 0.013], ["N", 0.5014, 0.3326, 0.014], ["N", 0.665, 0.6612, 0.0134], ["N", 0.8338, 0.9966, 0.0137], ["N", 0.669, 0.1659, 0.0138], ["N", 0.8363, 0.4984, 0.0137], ["N", 0.0029, 0.8305, 0.0132], ["N", 0.9957, 0.3247, 0.0121], ["Ga", 0.1667, 0.6676, 0.0542], ["Ga", 0.3332, 0.0007, 0.0539], ["Ga", 0.1666, 0.1659, 0.0541], ["Ga", 0.3332, 0.5002, 0.0542], ["Ga", 0.4976, 0.8321, 0.0549], ["Ga", 0.4995, 0.3328, 0.0543], ["Ga", 0.6665, 0.6636, 0.0549], ["Ga", 0.8359, 0.0017, 0.0549], ["Ga", 0.6675, 0.1669, 0.0546], ["Ga", 0.8344, 0.5004, 0.0543], ["Ga", 0.0009, 0.8331, 0.0536], ["Ga", 0.9997, 0.3322, 0.0538], ["N", 0.0, 0.5, 0.0676], ["N", 0.1667, 0.8333, 0.0676], ["N", 0.0, 0.0, 0.0676], ["N", 0.1667, 0.3333, 0.0676], ["N", 0.3333, 0.6667, 0.0676], ["N", 0.3333, 0.1667, 0.0676], ["N", 0.5, 0.5, 0.0676], ["N", 0.6667, 0.8333, 0.0676], ["N", 0.5, 0.0, 0.0676], ["N", 0.6667, 0.3333, 0.0676], ["N", 0.8333, 0.6667, 0.0676], ["N", 0.8333, 0.1667, 0.0676], ["Ga", 0.0, 0.5, 0.1085], ["Ga", 0.1667, 0.8333, 0.1085], ["Ga", 0.0, 0.0, 0.1085], ["Ga", 0.1667, 0.3333, 0.1085], ["Ga", 0.3333, 0.6667, 0.1085], ["Ga", 0.3333, 0.1667, 0.1085], ["Ga", 0.5, 0.5, 0.1085], ["Ga", 0.6667, 0.8333, 0.1085], ["Ga", 0.5, 0.0, 0.1085], ["Ga", 0.6667, 0.3333, 0.1085], ["Ga", 0.8333, 0.6667, 0.1085], ["Ga", 0.8333, 0.1667, 0.1085], ["N", 0.1667, 0.6667, 0.1219], ["N", 0.3333, 1.0, 0.1219], ["N", 0.1667, 0.1667, 0.1219], ["N", 0.3333, 0.5, 0.1219], ["N", 0.5, 0.8333, 0.1219], ["N", 0.5, 0.3333, 0.1219], ["N", 0.6667, 0.6667, 0.1219], ["N", 0.8333, 1.0, 0.1219], ["N", 0.6667, 0.1667, 0.1219], ["N", 0.8333, 0.5, 0.1219], ["N", 0.0, 0.8333, 0.1219], ["N", 1.0, 0.3333, 0.1219], ["Ga", 0.1667, 0.6667, 0.1628], ["Ga", 0.3333, 1.0, 0.1628], ["Ga", 0.1667, 0.1667, 0.1628], ["Ga", 0.3333, 0.5, 0.1628], ["Ga", 0.5, 0.8333, 0.1628], ["Ga", 0.5, 0.3333, 0.1628], ["Ga", 0.6667, 0.6667, 0.1628], ["Ga", 0.8333, 1.0, 0.1628], ["Ga", 0.6667, 0.1667, 0.1628], ["Ga", 0.8333, 0.5, 0.1628], ["Ga", 0.0, 0.8333, 0.1628], ["Ga", 1.0, 0.3333, 0.1628], ["N", 0.0, 0.5, 0.1761], ["N", 0.1667, 0.8333, 0.1761], ["N", 0.0, 0.0, 0.1761], ["N", 0.1667, 0.3333, 0.1761], ["N", 0.3333, 0.6667, 0.1761], ["N", 0.3333, 0.1667, 0.1761], ["N", 0.5, 0.5, 0.1761], ["N", 0.6667, 0.8333, 0.1761], ["N", 0.5, 0.0, 0.1761], ["N", 0.6667, 0.3333, 0.1761], ["N", 0.8333, 0.6667, 0.1761], ["N", 0.8333, 0.1667, 0.1761], ["Ga", 0.0, 0.5, 0.217], ["Ga", 0.1667, 0.8333, 0.217], ["Ga", 0.0, 0.0, 0.217], ["Ga", 0.1667, 0.3333, 0.217], ["Ga", 0.3333, 0.6667, 0.217], ["Ga", 0.3333, 0.1667, 0.217], ["Ga", 0.5, 0.5, 0.217], ["Ga", 0.6667, 0.8333, 0.217], ["Ga", 0.5, 0.0, 0.217], ["Ga", 0.6667, 0.3333, 0.217], ["Ga", 0.8333, 0.6667, 0.217], ["Ga", 0.8333, 0.1667, 0.217], ["N", 0.1667, 0.6667, 0.2304], ["N", 0.3333, 1.0, 0.2304], ["N", 0.1667, 0.1667, 0.2304], ["N", 0.3333, 0.5, 0.2304], ["N", 0.5, 0.8333, 0.2304], ["N", 0.5, 0.3333, 0.2304], ["N", 0.6667, 0.6667, 0.2304], ["N", 0.8333, 1.0, 0.2304], ["N", 0.6667, 0.1667, 0.2304], ["N", 0.8333, 0.5, 0.2304], ["N", 0.0, 0.8333, 0.2304], ["N", 1.0, 0.3333, 0.2304], ["H", 0.3333, 1.0, 0.2517], ["H", 0.1667, 0.1667, 0.2517], ["H", 0.3333, 0.5, 0.2517], ["H", 0.5, 0.8333, 0.2517], ["H", 0.6667, 0.6667, 0.2517], ["H", 0.6667, 0.1667, 0.2517], ["H", 0.8333, 0.5, 0.2517], ["H", 0.0, 0.8333, 0.2517], ["H", 1.0, 0.3333, 0.2517], ["O", 0.7492, 0.1741, 0.8468], ["B", 0.8352, 0.1714, 0.8287], ["La", 0.6108, 0.4856, 0.6614], ["O", 0.4698, 0.6019, 0.8095], ["O", 0.4527, 0.6344, 0.7579], ["O", 0.6423, 0.1939, 0.9199], ["O", 0.1565, 0.4697, 0.7866], ["O", 0.0991, 0.3688, 0.8988], ["O", 0.6482, 0.4933, 0.874], ["O", 0.8445, 0.8423, 0.7556], ["O", 0.2037, 0.3296, 0.9626], ["O", 0.7068, 0.5943, 0.7477], ["B", 0.6726, 0.1035, 0.6352], ["O", 0.5705, 0.9562, 0.7426], ["La", 0.7545, 0.9212, 0.673], ["O", 0.4548, 0.4616, 0.9626], ["O", 0.8008, 0.4017, 0.721], ["B", 0.5514, 0.9669, 0.7144], ["O", 0.8478, 0.2149, 0.8009], ["B", 0.2971, 0.2112, 0.8446], ["B", 0.3305, 0.8996, 0.8648], ["O", 0.629, 0.3193, 0.6244], ["O", 0.7501, 0.2579, 0.7597], ["B", 0.9497, 0.7305, 0.6797], ["O", 0.9367, 0.1296, 0.8358], ["La", 0.3603, 0.8764, 0.9257], ["O", 0.6114, 0.0638, 0.7869], ["B", 0.027, 0.6027, 0.8115], ["B", 0.508, 0.7096, 0.6362], ["B", 0.1249, 0.5565, 0.7709], ["O", 0.8442, 0.5924, 0.6916], ["B", 0.7955, 0.7066, 0.7638], ["B", 0.7042, 0.9247, 0.9035], ["O", 0.9632, 0.3285, 0.7364], ["O", 0.1431, 0.3524, 0.8284], ["B", 0.2392, 0.4262, 0.895], ["La", 0.0716, 0.5533, 0.8809], ["O", 0.5583, 0.5149, 0.7069], ["O", 0.8307, 0.4511, 0.8836], ["O", 0.3723, 0.1486, 0.8374], ["O", 0.382, 0.6606, 0.6238], ["B", 0.5697, 0.1246, 0.6781], ["O", 0.1896, 0.3064, 0.6245], ["O", 0.5328, 0.6625, 0.6613], ["O", 0.3418, 0.1756, 0.7575], ["O", 0.0563, 0.988, 0.9029], ["O", 0.3614, 0.3288, 0.8606], ["O", 0.1859, 0.0127, 0.7263], ["B", 0.8429, 0.3309, 0.7389], ["O", 0.0657, 0.6259, 0.7842], ["O", 0.1585, 0.0709, 0.6797], ["O", 0.0652, 0.5177, 0.8271], ["B", 0.1217, 0.9704, 0.7008], ["O", 0.2682, 0.0213, 0.7967], ["O", 0.4013, 0.9987, 0.7612], ["B", 0.7408, 0.1795, 0.7825], ["B", 0.4604, 0.6162, 0.7835], ["O", 0.6549, 0.8112, 0.886], ["O", 0.2467, 0.6751, 0.6814], ["B", 0.3353, 0.3352, 0.9606], ["O", 0.1371, 0.8063, 0.6213], ["O", 0.8748, 0.6853, 0.8895], ["O", 0.8241, 0.6612, 0.9621], ["B", 0.3144, 0.0203, 0.8228], ["O", 0.1856, 0.4125, 0.7134], ["B", 0.3601, 0.2903, 0.8905], ["O", 0.3268, 0.3137, 0.6644], ["B", 0.7854, 0.5481, 0.8827], ["O", 0.5385, 0.9949, 0.9632], ["O", 0.6326, 0.8184, 0.6247], ["O", 0.3041, 0.9086, 0.8358], ["O", 0.4434, 0.437, 0.624], ["O", 0.7906, 0.1003, 0.9603], ["O", 0.9908, 0.985, 0.9614], ["B", 0.2669, 0.2063, 0.684], ["O", 0.0122, 0.5197, 0.6962], ["O", 0.6732, 0.1084, 0.6643], ["La", 0.535, 0.6072, 0.8581], ["B", 0.337, 0.0662, 0.7719], ["B", 0.6597, 0.2634, 0.9417], ["B", 0.6583, 0.6138, 0.7228], ["B", 0.0776, 0.2129, 0.8337], ["O", 0.7109, 0.7524, 0.714], ["O", 0.8144, 0.6613, 0.6215], ["O", 0.1459, 0.563, 0.7433], ["O", 0.5499, 0.8722, 0.6969], ["O", 0.4088, 0.2097, 0.8976], ["O", 0.1558, 0.1479, 0.8383], ["La", 0.9949, 0.7954, 0.9351], ["B", 0.8546, 0.6878, 0.8159], ["O", 0.3298, 0.2431, 0.7099], ["O", 0.0513, 0.6943, 0.6636], ["O", 0.3331, 0.2093, 0.9619], ["O", 0.8376, 0.6752, 0.7879], ["O", 0.0216, 0.5508, 0.6243], ["La", 0.6067, 0.2358, 0.8724], ["B", 0.071, 0.6819, 0.6338], ["O", 0.9301, 0.9193, 0.6225], ["O", 0.624, 0.9251, 0.9268], ["O", 0.2955, 0.3448, 0.9066], ["O", 0.2242, 0.7981, 0.8797], ["B", 0.1602, 0.6022, 0.9508], ["B", 0.3133, 0.3471, 0.6363], ["B", 0.1145, 0.6306, 0.6811], ["O", 0.6826, 0.3355, 0.9634], ["O", 0.1484, 0.6513, 0.925], ["B", 0.5277, 0.0084, 0.7636], ["O", 0.0421, 0.5046, 0.9635], ["O", 0.0309, 0.831, 0.6998], ["O", 0.4532, 0.9855, 0.8773], ["B", 0.8803, 0.7909, 0.6335], ["O", 0.833, 0.0338, 0.8995], ["O", 0.2968, 0.666, 0.961], ["B", 0.2879, 0.1474, 0.7309], ["B", 0.1198, 0.4438, 0.8136], ["La", 0.3918, 0.6146, 0.7063], ["O", 0.3179, 0.5482, 0.8813], ["La", 0.0364, 0.1548, 0.9291], ["B", 0.0976, 0.4309, 0.7285], ["O", 0.5394, 0.08, 0.705], ["O", 0.8743, 0.7799, 0.6628], ["O", 0.8666, 0.9902, 0.7155], ["O", 0.5436, 0.0657, 0.6231], ["O", 0.9534, 0.6497, 0.826], ["B", 0.6594, 0.0143, 0.9502], ["B", 0.8865, 0.505, 0.7032], ["B", 0.8133, 0.8707, 0.7292], ["La", 0.9078, 0.908, 0.8683], ["O", 0.7902, 0.1248, 0.623], ["B", 0.5049, 0.1907, 0.6333], ["O", 0.7876, 0.7277, 0.8334], ["O", 0.5089, 0.1881, 0.6644], ["O", 0.2059, 0.8675, 0.961], ["O", 0.3748, 0.1536, 0.6229]]}, "structure_after_r2scan": {"lattice_angstrom": [[9.567, 5.524, 0.0], [-9.567, 5.524, 0.0], [0.0, 0.0, 47.869]], "sites_fractional": [["Ga", 0.0042, 0.5068, 0.5876], ["Ga", 0.1664, 0.8315, 0.5838], ["Ga", 0.9933, 0.991, 0.5858], ["Ga", 0.1685, 0.3313, 0.5874], ["Ga", 0.3391, 0.6691, 0.5866], ["Ga", 0.3351, 0.1648, 0.5862], ["Ga", 0.4915, 0.4939, 0.5857], ["Ga", 0.6638, 0.8338, 0.5854], ["Ga", 0.5028, 0.0034, 0.5851], ["Ga", 0.6624, 0.334, 0.5856], ["Ga", 0.8302, 0.6648, 0.5834], ["Ga", 0.8291, 0.1639, 0.586], ["N", 0.1719, 0.666, 0.5723], ["N", 0.3339, 0.999, 0.5725], ["N", 0.1634, 0.1602, 0.5741], ["N", 0.3296, 0.4984, 0.5723], ["N", 0.5005, 0.837, 0.5719], ["N", 0.4972, 0.3333, 0.5716], ["N", 0.6596, 0.663, 0.5728], ["N", 0.8314, 0.9994, 0.5724], ["N", 0.6683, 0.1717, 0.5718], ["N", 0.833, 0.498, 0.5732], ["N", 0.9981, 0.8301, 0.571], ["N", 0.0003, 0.3341, 0.5755], ["Ga", 0.1679, 0.6662, 0.5319], ["Ga", 0.3338, 0.0002, 0.5318], ["Ga", 0.1664, 0.1657, 0.5327], ["Ga", 0.3328, 0.5, 0.532], ["Ga", 0.4996, 0.8337, 0.5317], ["Ga", 0.4997, 0.3335, 0.5315], ["Ga", 0.6649, 0.6659, 0.5319], ["Ga", 0.833, 0.9999, 0.5318], ["Ga", 0.6669, 0.1675, 0.5316], ["Ga", 0.8334, 0.4991, 0.5321], ["Ga", 1.0, 0.8334, 0.5311], ["Ga", 0.0004, 0.3339, 0.5331], ["N", 0.0, 0.5, 0.5185], ["N", 0.1667, 0.8333, 0.5185], ["N", 0.0, 0.0, 0.5185], ["N", 0.1667, 0.3333, 0.5185], ["N", 0.3333, 0.6667, 0.5185], ["N", 0.3333, 0.1667, 0.5185], ["N", 0.5, 0.5, 0.5185], ["N", 0.6667, 0.8333, 0.5185], ["N", 0.5, 0.0, 0.5185], ["N", 0.6667, 0.3333, 0.5185], ["N", 0.8333, 0.6667, 0.5185], ["N", 0.8333, 0.1667, 0.5185], ["Ga", 0.0, 0.5, 0.4776], ["Ga", 0.1667, 0.8333, 0.4776], ["Ga", 0.0, 0.0, 0.4776], ["Ga", 0.1667, 0.3333, 0.4776], ["Ga", 0.3333, 0.6667, 0.4776], ["Ga", 0.3333, 0.1667, 0.4776], ["Ga", 0.5, 0.5, 0.4776], ["Ga", 0.6667, 0.8333, 0.4776], ["Ga", 0.5, 0.0, 0.4776], ["Ga", 0.6667, 0.3333, 0.4776], ["Ga", 0.8333, 0.6667, 0.4776], ["Ga", 0.8333, 0.1667, 0.4776], ["N", 0.1667, 0.6667, 0.4642], ["N", 0.3333, 1.0, 0.4642], ["N", 0.1667, 0.1667, 0.4642], ["N", 0.3333, 0.5, 0.4642], ["N", 0.5, 0.8333, 0.4642], ["N", 0.5, 0.3333, 0.4642], ["N", 0.6667, 0.6667, 0.4642], ["N", 0.8333, 1.0, 0.4642], ["N", 0.6667, 0.1667, 0.4642], ["N", 0.8333, 0.5, 0.4642], ["N", 0.0, 0.8333, 0.4642], ["N", 1.0, 0.3333, 0.4642], ["Ga", 0.1667, 0.6667, 0.4234], ["Ga", 0.3333, 1.0, 0.4234], ["Ga", 0.1667, 0.1667, 0.4234], ["Ga", 0.3333, 0.5, 0.4234], ["Ga", 0.5, 0.8333, 0.4234], ["Ga", 0.5, 0.3333, 0.4234], ["Ga", 0.6667, 0.6667, 0.4234], ["Ga", 0.8333, 1.0, 0.4234], ["Ga", 0.6667, 0.1667, 0.4234], ["Ga", 0.8333, 0.5, 0.4234], ["Ga", 0.0, 0.8333, 0.4234], ["Ga", 1.0, 0.3333, 0.4234], ["N", 0.0, 0.5, 0.41], ["N", 0.1667, 0.8333, 0.41], ["N", 0.0, 0.0, 0.41], ["N", 0.1667, 0.3333, 0.41], ["N", 0.3333, 0.6667, 0.41], ["N", 0.3333, 0.1667, 0.41], ["N", 0.5, 0.5, 0.41], ["N", 0.6667, 0.8333, 0.41], ["N", 0.5, 0.0, 0.41], ["N", 0.6667, 0.3333, 0.41], ["N", 0.8333, 0.6667, 0.41], ["N", 0.8333, 0.1667, 0.41], ["Ga", 0.0, 0.5, 0.3691], ["Ga", 0.1667, 0.8333, 0.3691], ["Ga", 0.0, 0.0, 0.3691], ["Ga", 0.1667, 0.3333, 0.3691], ["Ga", 0.3333, 0.6667, 0.3691], ["Ga", 0.3333, 0.1667, 0.3691], ["Ga", 0.5, 0.5, 0.3691], ["Ga", 0.6667, 0.8333, 0.3691], ["Ga", 0.5, 0.0, 0.3691], ["Ga", 0.6667, 0.3333, 0.3691], ["Ga", 0.8333, 0.6667, 0.3691], ["Ga", 0.8333, 0.1667, 0.3691], ["N", 0.1667, 0.6667, 0.3557], ["N", 0.3333, 1.0, 0.3557], ["N", 0.1667, 0.1667, 0.3557], ["N", 0.3333, 0.5, 0.3557], ["N", 0.5, 0.8333, 0.3557], ["N", 0.5, 0.3333, 0.3557], ["N", 0.6667, 0.6667, 0.3557], ["N", 0.8333, 1.0, 0.3557], ["N", 0.6667, 0.1667, 0.3557], ["N", 0.8333, 0.5, 0.3557], ["N", 0.0, 0.8333, 0.3557], ["N", 1.0, 0.3333, 0.3557], ["H", 0.3333, 1.0, 0.3344], ["H", 0.1667, 0.1667, 0.3344], ["H", 0.3333, 0.5, 0.3344], ["H", 0.5, 0.8333, 0.3344], ["H", 0.6667, 0.6667, 0.3344], ["H", 0.6667, 0.1667, 0.3344], ["H", 0.8333, 0.5, 0.3344], ["H", 0.0, 0.8333, 0.3344], ["H", 1.0, 0.3333, 0.3344], ["Ga", 0.004, 0.4993, 0.0004], ["Ga", 0.1718, 0.8393, 0.9983], ["Ga", 0.0026, 0.002, 0.9986], ["Ga", 0.1698, 0.3326, 0.0004], ["Ga", 0.3272, 0.6629, 0.9994], ["Ga", 0.3349, 0.1685, 0.9998], ["Ga", 0.4998, 0.4991, 0.9999], ["Ga", 0.6672, 0.8308, 0.0068], ["Ga", 0.5027, 0.0032, 0.002], ["Ga", 0.6689, 0.3376, 0.0027], ["Ga", 0.8393, 0.6687, 0.9981], ["Ga", 0.8275, 0.1615, 0.9994], ["N", 0.167, 0.6708, 0.0137], ["N", 0.338, 0.0044, 0.0134], ["N", 0.1674, 0.1657, 0.0141], ["N", 0.3333, 0.5024, 0.0139], ["N", 0.4979, 0.8305, 0.013], ["N", 0.5025, 0.3353, 0.0145], ["N", 0.6675, 0.664, 0.013], ["N", 0.8328, 0.9994, 0.0137], ["N", 0.669, 0.1694, 0.0143], ["N", 0.8389, 0.5024, 0.0134], ["N", 0.0043, 0.8371, 0.0129], ["N", 0.9976, 0.3259, 0.0124], ["Ga", 0.1665, 0.668, 0.054], ["Ga", 0.3327, 0.0007, 0.0541], ["Ga", 0.1667, 0.1662, 0.0541], ["Ga", 0.3331, 0.5004, 0.0541], ["Ga", 0.4977, 0.8322, 0.0548], ["Ga", 0.4995, 0.333, 0.0545], ["Ga", 0.6669, 0.6639, 0.0545], ["Ga", 0.8358, 0.0018, 0.0547], ["Ga", 0.6675, 0.1675, 0.0547], ["Ga", 0.835, 0.5013, 0.054], ["Ga", 0.0012, 0.8342, 0.0533], ["Ga", 0.0, 0.3323, 0.0537], ["N", 0.0, 0.5, 0.0676], ["N", 0.1667, 0.8333, 0.0676], ["N", 0.0, 0.0, 0.0676], ["N", 0.1667, 0.3333, 0.0676], ["N", 0.3333, 0.6667, 0.0676], ["N", 0.3333, 0.1667, 0.0676], ["N", 0.5, 0.5, 0.0676], ["N", 0.6667, 0.8333, 0.0676], ["N", 0.5, 0.0, 0.0676], ["N", 0.6667, 0.3333, 0.0676], ["N", 0.8333, 0.6667, 0.0676], ["N", 0.8333, 0.1667, 0.0676], ["Ga", 0.0, 0.5, 0.1085], ["Ga", 0.1667, 0.8333, 0.1085], ["Ga", 0.0, 0.0, 0.1085], ["Ga", 0.1667, 0.3333, 0.1085], ["Ga", 0.3333, 0.6667, 0.1085], ["Ga", 0.3333, 0.1667, 0.1085], ["Ga", 0.5, 0.5, 0.1085], ["Ga", 0.6667, 0.8333, 0.1085], ["Ga", 0.5, 0.0, 0.1085], ["Ga", 0.6667, 0.3333, 0.1085], ["Ga", 0.8333, 0.6667, 0.1085], ["Ga", 0.8333, 0.1667, 0.1085], ["N", 0.1667, 0.6667, 0.1219], ["N", 0.3333, 1.0, 0.1219], ["N", 0.1667, 0.1667, 0.1219], ["N", 0.3333, 0.5, 0.1219], ["N", 0.5, 0.8333, 0.1219], ["N", 0.5, 0.3333, 0.1219], ["N", 0.6667, 0.6667, 0.1219], ["N", 0.8333, 1.0, 0.1219], ["N", 0.6667, 0.1667, 0.1219], ["N", 0.8333, 0.5, 0.1219], ["N", 0.0, 0.8333, 0.1219], ["N", 1.0, 0.3333, 0.1219], ["Ga", 0.1667, 0.6667, 0.1628], ["Ga", 0.3333, 1.0, 0.1628], ["Ga", 0.1667, 0.1667, 0.1628], ["Ga", 0.3333, 0.5, 0.1628], ["Ga", 0.5, 0.8333, 0.1628], ["Ga", 0.5, 0.3333, 0.1628], ["Ga", 0.6667, 0.6667, 0.1628], ["Ga", 0.8333, 1.0, 0.1628], ["Ga", 0.6667, 0.1667, 0.1628], ["Ga", 0.8333, 0.5, 0.1628], ["Ga", 0.0, 0.8333, 0.1628], ["Ga", 1.0, 0.3333, 0.1628], ["N", 0.0, 0.5, 0.1761], ["N", 0.1667, 0.8333, 0.1761], ["N", 0.0, 0.0, 0.1761], ["N", 0.1667, 0.3333, 0.1761], ["N", 0.3333, 0.6667, 0.1761], ["N", 0.3333, 0.1667, 0.1761], ["N", 0.5, 0.5, 0.1761], ["N", 0.6667, 0.8333, 0.1761], ["N", 0.5, 0.0, 0.1761], ["N", 0.6667, 0.3333, 0.1761], ["N", 0.8333, 0.6667, 0.1761], ["N", 0.8333, 0.1667, 0.1761], ["Ga", 0.0, 0.5, 0.217], ["Ga", 0.1667, 0.8333, 0.217], ["Ga", 0.0, 0.0, 0.217], ["Ga", 0.1667, 0.3333, 0.217], ["Ga", 0.3333, 0.6667, 0.217], ["Ga", 0.3333, 0.1667, 0.217], ["Ga", 0.5, 0.5, 0.217], ["Ga", 0.6667, 0.8333, 0.217], ["Ga", 0.5, 0.0, 0.217], ["Ga", 0.6667, 0.3333, 0.217], ["Ga", 0.8333, 0.6667, 0.217], ["Ga", 0.8333, 0.1667, 0.217], ["N", 0.1667, 0.6667, 0.2304], ["N", 0.3333, 1.0, 0.2304], ["N", 0.1667, 0.1667, 0.2304], ["N", 0.3333, 0.5, 0.2304], ["N", 0.5, 0.8333, 0.2304], ["N", 0.5, 0.3333, 0.2304], ["N", 0.6667, 0.6667, 0.2304], ["N", 0.8333, 1.0, 0.2304], ["N", 0.6667, 0.1667, 0.2304], ["N", 0.8333, 0.5, 0.2304], ["N", 0.0, 0.8333, 0.2304], ["N", 1.0, 0.3333, 0.2304], ["H", 0.3333, 1.0, 0.2517], ["H", 0.1667, 0.1667, 0.2517], ["H", 0.3333, 0.5, 0.2517], ["H", 0.5, 0.8333, 0.2517], ["H", 0.6667, 0.6667, 0.2517], ["H", 0.6667, 0.1667, 0.2517], ["H", 0.8333, 0.5, 0.2517], ["H", 0.0, 0.8333, 0.2517], ["H", 1.0, 0.3333, 0.2517], ["O", 0.7333, 0.223, 0.8488], ["B", 0.8207, 0.2171, 0.8313], ["La", 0.623, 0.5249, 0.6635], ["O", 0.4645, 0.6376, 0.8091], ["O", 0.4634, 0.6729, 0.7572], ["O", 0.615, 0.2043, 0.9209], ["O", 0.1663, 0.5281, 0.7898], ["O", 0.094, 0.4042, 0.8952], ["O", 0.6278, 0.5316, 0.8753], ["O", 0.875, 0.9044, 0.7519], ["O", 0.2115, 0.3297, 0.9627], ["O", 0.7296, 0.6536, 0.7496], ["B", 0.6661, 0.1091, 0.6344], ["O", 0.5621, 0.9839, 0.743], ["La", 0.7597, 0.9532, 0.6694], ["O", 0.4619, 0.4652, 0.9628], ["O", 0.8054, 0.4352, 0.7234], ["B", 0.5558, 0.9985, 0.7145], ["O", 0.8363, 0.2564, 0.8032], ["B", 0.2779, 0.2469, 0.8459], ["B", 0.2785, 0.9305, 0.8711], ["O", 0.6301, 0.3285, 0.6243], ["O", 0.7429, 0.2795, 0.7598], ["B", 0.955, 0.7547, 0.6796], ["O", 0.9201, 0.1746, 0.8394], ["La", 0.3539, 0.8733, 0.9262], ["O", 0.607, 0.0883, 0.7878], ["B", 0.0079, 0.6318, 0.8133], ["B", 0.5085, 0.721, 0.6358], ["B", 0.1271, 0.6074, 0.7738], ["O", 0.8512, 0.6232, 0.6937], ["B", 0.8222, 0.774, 0.7635], ["B", 0.6982, 0.9594, 0.9023], ["O", 0.9735, 0.3787, 0.7427], ["O", 0.1327, 0.3876, 0.8288], ["B", 0.2356, 0.4849, 0.8926], ["La", 0.0372, 0.5789, 0.8827], ["O", 0.5764, 0.5558, 0.7092], ["O", 0.8, 0.4819, 0.8895], ["O", 0.35, 0.1815, 0.8385], ["O", 0.3824, 0.673, 0.6239], ["B", 0.5716, 0.1526, 0.6777], ["O", 0.1996, 0.3235, 0.6249], ["O", 0.5317, 0.683, 0.6622], ["O", 0.3289, 0.1982, 0.7597], ["O", 0.0492, 0.0328, 0.9027], ["O", 0.346, 0.3706, 0.8598], ["O", 0.1911, 0.0383, 0.7262], ["B", 0.846, 0.3661, 0.7419], ["O", 0.0561, 0.666, 0.7867], ["O", 0.1758, 0.1006, 0.6793], ["O", 0.0458, 0.5467, 0.829], ["B", 0.1339, 0.9989, 0.7001], ["O", 0.2539, 0.0399, 0.7987], ["O", 0.3951, 0.0261, 0.7638], ["B", 0.7325, 0.2083, 0.7837], ["B", 0.4624, 0.6529, 0.7829], ["O", 0.6474, 0.8526, 0.8833], ["O", 0.2496, 0.7001, 0.681], ["B", 0.344, 0.3372, 0.9608], ["O", 0.1413, 0.8157, 0.6213], ["O", 0.8566, 0.7216, 0.8908], ["O", 0.8464, 0.6835, 0.9613], ["B", 0.28, 0.0468, 0.8262], ["O", 0.1923, 0.4574, 0.7185], ["B", 0.3561, 0.3516, 0.8902], ["O", 0.3376, 0.3451, 0.6658], ["B", 0.7613, 0.5836, 0.8856], ["O", 0.5327, 0.0041, 0.9639], ["O", 0.6367, 0.8179, 0.6238], ["O", 0.2373, 0.9348, 0.8429], ["O", 0.4548, 0.4572, 0.6248], ["O", 0.7858, 0.1161, 0.9605], ["O", 0.9911, 0.0138, 0.9612], ["B", 0.2768, 0.2368, 0.6852], ["O", 0.021, 0.5548, 0.6999], ["O", 0.6715, 0.1356, 0.6634], ["La", 0.5221, 0.6476, 0.8574], ["B", 0.3263, 0.0897, 0.7741], ["B", 0.6443, 0.2778, 0.9424], ["B", 0.6785, 0.6614, 0.7238], ["B", 0.0606, 0.2516, 0.8362], ["O", 0.7318, 0.795, 0.7124], ["O", 0.8204, 0.6753, 0.6219], ["O", 0.1524, 0.616, 0.7464], ["O", 0.5627, 0.9064, 0.6974], ["O", 0.3933, 0.2643, 0.8993], ["O", 0.1347, 0.1818, 0.841], ["La", 0.0042, 0.8393, 0.9335], ["B", 0.845, 0.7289, 0.8165], ["O", 0.3292, 0.274, 0.712], ["O", 0.0467, 0.7065, 0.6634], ["O", 0.3457, 0.2136, 0.9627], ["O", 0.8654, 0.7619, 0.7891], ["O", 0.0203, 0.5598, 0.6247], ["La", 0.5793, 0.2684, 0.875], ["B", 0.0712, 0.6918, 0.6338], ["O", 0.9367, 0.9342, 0.6226], ["O", 0.6197, 0.9465, 0.9265], ["O", 0.3156, 0.4311, 0.9051], ["O", 0.178, 0.8318, 0.888], ["B", 0.1592, 0.5975, 0.951], ["B", 0.3234, 0.3697, 0.6371], ["B", 0.1175, 0.6556, 0.682], ["O", 0.685, 0.3511, 0.9641], ["O", 0.1416, 0.6484, 0.9263], ["B", 0.5214, 0.0352, 0.7645], ["O", 0.0477, 0.49, 0.9639], ["O", 0.0436, 0.8601, 0.698], ["O", 0.4104, 0.0101, 0.8803], ["B", 0.8833, 0.8057, 0.6335], ["O", 0.8253, 0.0715, 0.8989], ["O", 0.2965, 0.6672, 0.9612], ["B", 0.2853, 0.174, 0.7324], ["B", 0.114, 0.4855, 0.8156], ["La", 0.3988, 0.6475, 0.7068], ["O", 0.3014, 0.6097, 0.8791], ["La", 0.0252, 0.1914, 0.9292], ["B", 0.1057, 0.4809, 0.733], ["O", 0.5441, 0.1111, 0.7048], ["O", 0.8721, 0.7959, 0.6628], ["O", 0.8896, 0.0328, 0.7094], ["O", 0.5382, 0.0407, 0.6228], ["O", 0.923, 0.667, 0.8272], ["B", 0.6541, 0.0301, 0.9506], ["B", 0.8936, 0.5382, 0.7059], ["B", 0.8383, 0.9192, 0.7251], ["La", 0.9018, 0.9468, 0.8679], ["O", 0.7914, 0.1341, 0.6242], ["B", 0.5019, 0.2297, 0.6352], ["O", 0.7698, 0.7597, 0.834], ["O", 0.508, 0.2176, 0.6651], ["O", 0.2046, 0.8757, 0.9608], ["O", 0.375, 0.172, 0.6235]]}, "definitions": "The barrier for holes is the channel's valence edge less the insulator's, and that for electrons is the insulator's conduction edge less the channel's. By our own rule, the glass's valence edge passes over one filled level for every 20 anions, which in oxides usually puts it 0.2 to 0.7 eV under the highest, and with nitrogen can put it further. Its conduction edge passes over up to as many empty levels that are spread over fewer than ten atoms.", "run_times": ["r²SCAN and HSE06 on the channel's crystal (4 atoms): 11 s on 16 vCPUs (Intel Xeon).", "melt, quench and vibrations of the glass with PET-MAD, 6 runs (125 atoms): 1,100 to 3,054 s each on 4 vCPUs (AMD EPYC, Intel Xeon).", "r²SCAN relaxation of the glass in the DFT code, 6 runs (125 atoms): 341 to 1,145 s each on 16 vCPUs (AMD EPYC, Intel Xeon).", "levels of the glass in the DFT code, once with HSE06 and twice with dielectric-dependent PBE0, 6 runs (125 atoms): 296 to 749 s each on 16 vCPUs (AMD EPYC, Intel Xeon).", "melt and quench of the insulator on the channel with PET-MAD, 10 runs (302 atoms): 849 to 2,115 s each on 16 vCPUs (AMD EPYC, Intel Xeon).", "r²SCAN relaxation of the stack in the DFT code, 10 runs (392 atoms): 367 to 1,324 s each on 16 vCPUs (AMD EPYC, Intel Xeon)."]}